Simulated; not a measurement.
{"formula": "KSb", "space_group": "P2_1/c", "property": "an insulator's band gap by Slater's half-occupation idea, a semilocal stand-in for GW", "method": {"name": "the DFT-1/2 method, starting from the crystal as relaxed in r²SCAN+rVV10", "program": "VASP 6.6.1; Quantum ESPRESSO 7.5 for the free atoms' tabulated potentials", "run_in": "PBEsol-1/2", "in_general": "Ferreira, Marques and Teles's method (2008) adds to PBEsol the change in an atom's potential on losing half an electron, cut off to give the widest gap. It is self-consistent, without spin–orbit coupling. Against Tran and Blaha's measured gaps (2017), ours average 0.3 eV too wide for 32 semiconductors (at worst 1.0), and too narrow for five wide-gap oxides (0.5), seven wide-gap halides (1.0), and copper(I) oxide and halides (0.9). Quantum ESPRESSO's atomic code gives that change in the potential, and VASP the levels. Our own scripts trim the change, add it to the PAW data, choose the shells and radii, and find the band edges.", "caveats": ["Its base functional and its rule for d shells were kept here partly because the alternatives overshot measured gaps further, and this crystal may have been among those compared."]}, "caution": "Some of these results are doubtful; see the notes after them.", "values": {"band_gap_in_PBEsol-1/2_in_eV": 0.85, "excess_of_the_least_direct_gap_over_the_band_gap_in_PBEsol-1/2_in_eV": 0.01}, "structure": {"cell": {"a": 7.149, "b": 6.932, "c": 13.352, "beta": 115.02}, "sites": [["K", "4e", 0.2205, 0.0992, 0.3313], ["K", "4e", 0.2403, 0.6675, 0.5325], ["Sb", "4e", 0.3175, 0.1677, 0.6217], ["Sb", "4e", 0.3207, 0.5995, 0.2869]], "relaxed_in": "r²SCAN+rVV10", "starting_structure": "a measured one from the Crystallography Open Database"}, "notes_on_the_results": {"notes": ["Band gap in PBEsol-1/2, by VASP, on the structure that r²SCAN+rVV10 gave: 0.85 eV, indirect, from a point near k = (0.14, 0, 0.18) to a point near k = (0.25, 0, −0.06). At their nearest, the two edges' k-points lie 0.12 Å⁻¹ apart. The least direct gap is 0.87 eV, at a point near k = (0.23, 0, −0.01). Here k is in the reciprocal axes of the conventional cell.", "In plain PBEsol, the valence top's projection on the atoms' orbitals is 81% Sb p. A quarter of an electron was taken from Sb 5p, since its atoms are bonded to corrected atoms and share the hole with them.", "The radius was scanned on a coarser k-mesh, where plain PBEsol gives a gap of 0.68 eV. With Sb 5p's potential cut off at 1.91, 2.23 and 2.61 Å, the gap is 0.81, 0.85 and 0.81 eV, so 2.23 Å was taken.", "With the correction, the projection is 86% Sb p at the valence top, and 47% Sb p, 26% K s and 18% Sb s at the conduction bottom. Both edges have much Sb p in them. The correction lowers all of a shell's orbitals alike, so the method is unreliable for such a gap.", "Band gap in r²SCAN+rVV10 itself, by our DFT code in the ground state: 0.94 eV, indirect, from a point near k = (0.12, 0, 0.25) to a point near k = (0.25, 0, −0.06)."], "on_the_method": {"caveats": ["With the correction, the projection is 86% Sb p at the valence top, and 47% Sb p, 26% K s and 18% Sb s at the conduction bottom. Both edges have much Sb p in them. The correction lowers all of a shell's orbitals alike, so the method is unreliable for such a gap."]}}, "run_times": {"this_calculation": ["VASP, PBEsol-1/2 ground state and band-edge search, with the coarser runs that choose the correction (16 atoms, 36 k-points): 21 min on 16 vCPUs (AMD EPYC)."]}}